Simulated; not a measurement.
{"film": "amorphous In–Zn oxide (In:Zn = 5:1)", "defect": "an oxygen vacancy", "method": "Plane-wave PAW DFT in VASP 6.6.1, with the potentials In_d, Ga_d_GW, Zn, O and H, at 450 eV, in a periodic amorphous cell of about 72 metal atoms, made self-consistent at the one k-point (¼, ¼, ¼). Each run begins with a rough one in PBEsol, which in a charged cell gives a BRMIX warning, as it starts from neutral atoms. Every run is a single point at a structure that r²SCAN relaxed in our DFT code, in a cell that a learned potential had quenched. A defect's structure is a minimum from a search about one site. It needn't be the lowest there, nor its charge the stable one. The cell has one defect for about 100 O, and a uniform background cancels any charge. Its O are matched to the perfect film's by the least movement, which also names any vacant site, and a distance from the defect is from the nearest of that site and its H. r²SCAN and LAK are meta-GGAs, and HSE06 is a screened hybrid. A hyperfine coupling, as ESR or ENDOR sees it, is between the cell's one unpaired electron and a nucleus, with the atoms at rest, scalar relativity and no spin–orbit coupling. It has an isotropic (Fermi contact) part and a dipolar one, and its principal values include both. The core's polarisation is included for O, and left out for the metals. The nuclear g-factors are 5.586 for ¹H, −0.758 for ¹⁷O, 1.231 for ¹¹⁵In, 1.344 for ⁶⁹Ga and 0.350 for ⁶⁷Zn, from PySCF's table. An atom's spin is that within its own sphere, so the atoms' spins add up to less than one, and H's small sphere holds only about 37% of a neutral H atom's. The spread is the share of the atoms over which the spin lies, by the participation ratio of their spins' sizes. The pattern's standard deviation is that in field of all the ESR lines together, resolved splittings included, from the couplings of all the cell's In, Ga and H, taken as those isotopes, over all directions, at a g of 2 and in a much greater field. It isn't one line's width, and where one nucleus gives most of it, ESR may see separate lines. In, Ga and Zn count as bonded to O within 2.65, 2.35 and 2.5 Å, and to H within 2.45, 2.2 and 2.25, and H to O within 1.3.", "film's_making": "The film is modelled by 7 cubic, periodic and stoichiometric cells of 174 atoms, with no surface and no hydrogen of their own. A learned potential cooled each from a melt, at 30 K/ps from 1,900 to 700 K, at no pressure. Most compositions were cooled more slowly, but those like this one then tend to crystallise. 1 more of this film's cells was dropped for beginning to crystallise. r²SCAN relaxed the cells to zero pressure, though a cube keeps a shear stress of about 1 GPa, and aged them: it put a vacancy (neutral, and +2) or a proton at each O, or a hydride beside each metal atom, relaxed, undid that and relaxed again, and kept any form that was over 0.04 eV lower with no O–O or metal–metal bond. A wider search can still find lower ones. A sputtered or ALD film isn't made so, and its structure may differ.", "known_errors": "Such a form is almost never the stable one, and many sites have none. Of about 2,100, 99% lay over the mean of the two neighbouring charges in HSE06, and a neutral H atom by 1.7 to 3.2 eV. In eight small radicals in r²SCAN, each element's largest principal values were on average within 3% of those of PySCF with all electrons. In another, whose spin lies in a p orbital of O, r²SCAN's isotropic part there was 50% too large, and HSE06's 4%. At a Zn with spin in its d shell, the core's term that is left out can exceed the isotropic coupling. In six defects' cells in r²SCAN, four k-points moved the largest isotropic coupling by at most 3%, though in three the gap closed, so a larger cell, which wasn't tried, might not hold the electron so. LAK's and HSE06's values are at r²SCAN's structure, and would differ at their own. No second code has repeated a film.", "lab_check": "Against the largest principal values at ten nuclei, of interstitial Zn in ZnSe, H in CaF₂, muonium in MgO and the radicals ZnH, GaO and InO, HSE06's median miss was 5%, with eight within 30%, which passes our bars of 15% and three quarters. r²SCAN's was 5%, and LAK's 6%. But the only Ga and In among them, in GaO and InO, were 46 and 68% too small in HSE06, 30 and 44% in r²SCAN, and 10 and 12% in LAK. We found no measured coupling of a vacancy, or in a film.", "series": "Hyperfine couplings: oxygen vacancies in amorphous In–Zn oxide (In:Zn = 5:1)", "cell": {"name": "cell 5, site 113", "atoms_with_no_defect": "In60 Zn12 O102", "side_Å": 13.24, "film's_density_g/cm³": 6.63}, "charge": "+1", "metals_about_the_vacant_site_in_the_perfect_film": "In3", "atoms_within_4_Å_of_the_defect_or_described_below,_by_their_numbers_in_this_cell,_xyz_in_Å": "the vacant site: 0.00 0.00 0.00; In 37: -0.23 -1.68 -1.02; In 50: -0.05 0.56 1.94; In 1: -2.03 1.01 -0.58; O 116: -0.81 2.18 0.67; O 76: -0.74 -2.41 0.85; O 168: 1.91 -1.77 -0.67; O 85: 0.12 1.92 -2.04; O 156: -2.24 -0.93 -1.55; O 74: 0.12 -0.69 -2.98; O 109: -3.15 -0.18 0.79; Zn 68: -2.26 -1.70 1.81; O 99: 1.73 1.54 2.46; Zn 62: 3.45 -0.75 0.16; In 31: 0.48 3.47 -0.75; In 13: 1.45 0.85 -3.20; Zn 65: 2.09 -2.94 0.95; O 145: -1.81 0.99 3.11; O 130: 0.60 -0.63 3.64; O 120: 3.06 -1.35 1.98; In 44: -4.35 -1.41 -0.94", "about_this_form": ["In r²SCAN this form's highest filled level lies over the conduction edge or within 0.6 eV of it, so in a larger cell the band may take its electrons.", "The perfect film here is a lower form of the cell, to which the search for this defect led."], "electrons": "one more than O²⁻, OH⁻, H⁻ and H₂ need", "spin's_spread": {"r²SCAN": 0.075, "LAK": 0.06, "HSE06": 0.055}, "atom_with_the_most_spin_in_its_sphere": {"r²SCAN": "In 50", "LAK": "In 50", "HSE06": "In 50"}, "nuclei,_which_are_any_H_and_the_atoms_with_the_most_spin_or_contact_density": [{"nucleus": "¹¹⁵In of atom 50", "neighbours": "O at 2.10, 2.15, 2.18 and 2.19 Å; nearest metal In at 3.15 Å", "from_the_defect_Å": 2.02, "in_the_perfect_film": "O at 2.04, 2.08, 2.15, 2.20 and 2.22 Å; nearest metal In at 3.10 Å", "moved_from_there_Å": 0.13, "spin_in_s,_p_and_d": {"r²SCAN": "0.088 0.054 0.003", "LAK": "0.100 0.067 0.000", "HSE06": "0.108 0.057 0.004"}, "isotropic_coupling_MHz": {"r²SCAN": 2718, "LAK": 2920, "HSE06": 3065}, "principal_values_MHz": {"r²SCAN": [2660, 2663, 2829], "LAK": [2850, 2855, 3056], "HSE06": [3000, 3004, 3193]}}, {"nucleus": "¹⁷O of atom 116", "neighbours_(and_how_many_O_each_metal_has)": "Zn at 1.98 Å (4 O), In at 2.11 Å (4 O), In at 2.19 Å (4 O), In at 2.31 Å (6 O)", "from_the_defect_Å": 2.42, "in_the_perfect_film": "Zn at 1.91 Å (4 O), In at 2.18 Å (5 O), In at 2.19 Å (6 O), In at 2.22 Å (5 O)", "moved_from_there_Å": 0.2, "spin_in_s,_p_and_d": {"r²SCAN": "0.011 0.058 0.000", "LAK": "0.011 0.067 0.000", "HSE06": "0.013 0.061 0.000"}, "isotropic_coupling_MHz": {"r²SCAN": -98, "LAK": -102, "HSE06": -112}, "principal_values_MHz": {"r²SCAN": [-86, -87, -122], "LAK": [-89, -90, -126], "HSE06": [-98, -99, -138]}}, {"nucleus": "¹⁷O of atom 76", "neighbours_(and_how_many_O_each_metal_has)": "Zn at 1.93 Å (4 O), In at 2.08 Å (5 O), In at 2.30 Å (6 O)", "from_the_defect_Å": 2.66, "in_the_perfect_film": "Zn at 1.91 Å (4 O), In at 2.10 Å (6 O), In at 2.16 Å (6 O)", "moved_from_there_Å": 0.28, "spin_in_s,_p_and_d": {"r²SCAN": "0.006 0.052 0.000", "LAK": "0.006 0.059 0.000", "HSE06": "0.006 0.052 0.000"}, "isotropic_coupling_MHz": {"r²SCAN": -49.6, "LAK": -54.6, "HSE06": -53.6}, "principal_values_MHz": {"r²SCAN": [-39.0, -39.6, -70.2], "LAK": [-43.8, -44.0, -76.1], "HSE06": [-42.1, -43.2, -75.5]}}, {"nucleus": "¹¹⁵In of atom 1", "neighbours": "O at 2.03, 2.11, 2.13 and 2.18 Å; nearest metal In at 3.23 Å", "from_the_defect_Å": 2.34, "in_the_perfect_film": "O at 2.06, 2.11, 2.17, 2.18 and 2.25 Å; nearest metal In at 3.10 Å", "moved_from_there_Å": 0.24, "spin_in_s,_p_and_d": {"r²SCAN": "0.013 0.003 0.004", "LAK": "0.012 0.002 0.004", "HSE06": "0.016 0.004 0.004"}, "isotropic_coupling_MHz": {"r²SCAN": 425, "LAK": 341, "HSE06": 461}, "principal_values_MHz": {"r²SCAN": [416, 418, 441], "LAK": [331, 332, 360], "HSE06": [451, 452, 480]}}, {"nucleus": "¹¹⁵In of atom 37", "neighbours": "O at 2.08, 2.10, 2.17, 2.21 and 2.22 Å; nearest metal Zn at 2.92 Å", "from_the_defect_Å": 1.98, "in_the_perfect_film": "O at 2.07, 2.10, 2.11, 2.24, 2.30 and 2.30 Å; nearest metal Zn at 2.91 Å", "moved_from_there_Å": 0.11, "spin_in_s,_p_and_d": {"r²SCAN": "0.008 0.005 0.004", "LAK": "0.007 0.004 0.005", "HSE06": "0.010 0.006 0.004"}, "isotropic_coupling_MHz": {"r²SCAN": 253, "LAK": 191, "HSE06": 273}, "principal_values_MHz": {"r²SCAN": [243, 243, 273], "LAK": [178, 179, 215], "HSE06": [261, 262, 297]}}, {"nucleus": "¹¹⁵In of atom 44", "neighbours": "O at 2.11, 2.19, 2.19, 2.25, 2.30 and 2.44 Å; nearest metal In at 3.38 Å", "from_the_defect_Å": 4.67, "in_the_perfect_film": "O at 2.09, 2.15, 2.18, 2.20, 2.33 and 2.50 Å; nearest metal In at 3.38 Å", "moved_from_there_Å": 0.11, "spin_in_s,_p_and_d": {"r²SCAN": "0.004 0.001 0.000", "LAK": "0.003 0.001 0.000", "HSE06": "0.004 0.001 0.000"}, "isotropic_coupling_MHz": {"r²SCAN": 109, "LAK": 82, "HSE06": 107}, "principal_values_MHz": {"r²SCAN": [108, 108, 111], "LAK": [80, 81, 84], "HSE06": [106, 106, 110]}}], "ESR_pattern's_standard_deviation_mT": {"whole": {"r²SCAN": 285.0, "LAK": 303.1, "HSE06": 320.3}, "without_the_nucleus_that_adds_most": {"r²SCAN": 58.3, "LAK": 44.8, "HSE06": 59.8}}, "run_times": ["r²SCAN single point with spin, and hyperfine couplings, in VASP (173 atoms): 2,199 s on 16 vCPUs (Intel Xeon).", "LAK single point with spin, and hyperfine couplings, in VASP (173 atoms): 2,099 s on 16 vCPUs (Intel Xeon).", "HSE06 single point with spin, and hyperfine couplings, in VASP (173 atoms): 3,163 s on 32 vCPUs (Intel Xeon)."]}